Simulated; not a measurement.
{"formula": "Mg2C", "space_group": "Fm-3m", "property": "point defect", "of": {"defect": "Ni on Mg's site"}, "method": {"name": "HSE06 supercell at one k-point, with the atoms held where r²SCAN left them after a search in PBEsol, and corrected for its size", "program": "VASP 6.6.1, with our DFT code for the band gap and the permittivities, and pydefect 0.10.1 for the correction", "known_error": "Twelve levels of V to Ni in five semiconductors, none an oxide or halide, lay 0.2 eV too near the valence band on average and up to 0.75."}, "notes": ["An electron that might trap itself beside it wasn't sought. Only the nearest neighbours are listed, so longer bonds may be left out.", "The remaining notes are on the crystal's structure and ground state.", "The gap in r²SCAN is typically 20 to 30% too narrow, by our tests."], "caution": "Some of these results are doubtful; see the notes after them.", "values": {"host_band_gap_eV": 1.4, "stable_charges": [3, 2, 0, -1], "transition_levels": [{"charges": "+3/+2", "above_valence_band_eV": 0.21, "below_conduction_band_eV": 1.19}, {"charges": "+2/0", "above_valence_band_eV": 0.35, "below_conduction_band_eV": 1.05}, {"charges": "0/-1", "above_valence_band_eV": 0.6, "below_conduction_band_eV": 0.8}]}, "structure": {"cell": {"a": 5.422}, "sites": [["Mg", "8c", 0.25, 0.25, 0.25], ["C", "4a", 0, 0, 0]], "relaxed_in": "r²SCAN", "starting_structure": "a calculated one from the Materials Cloud three-dimensional crystals database, as copied in the data set Massive Atomic Diversity"}, "ground_state": {"method": "r²SCAN", "program": "our DFT code", "energy_above_hull_meV_per_atom": 161, "magnetic_order": "none"}, "notes_on_the_results": {"notes": ["Charges from +4 to −2 were calculated, in a supercell of 60 atoms whose images lie 10.1 Å apart. There, at one mean-value k-point, away from Γ, VASP relaxed 39 defect structures with PBEsol, and then, with r²SCAN, the best at each charge that the defect held. A relaxation stops, often at its first step in the second functional, once it is predicted to gain under 4 meV more in the first or 8 meV in the second, and that gain is counted. One that runs out of steps may have up to 50 meV left. The size correction (after Kumagai and Oba) uses a static permittivity of 15.1.", "VASP then ran HSE06 on six of the defect's structures and on the perfect cell, with the atoms held. Those are the states that were stable in r²SCAN or might become so, with any other spin that lay lowest in PBEsol but that neither of the two could hold, and the hybrid hasn't tested any other charge. The valence-band top is the perfect cell's highest level, moved by r²SCAN's step from its k-point to the true top, and the gap of 1.4 eV is HSE06's by our DFT code.", "As the Fermi level rises through the gap, the defect's charge goes from +3 to +2, then 0, then −1. (+3/+2) lies 0.21 eV above the valence-band top and 1.19 eV below the conduction-band bottom. (+2/0) lies 0.35 eV above the valence-band top and 1.05 eV below the conduction-band bottom. It takes more than one electron at once (negative U), and there the charge +1 lies 0.22 eV higher. (0/−1) lies 0.60 eV above the valence-band top and 0.80 eV below the conduction-band bottom.", "Counting from the valence-band top, the study from r²SCAN's energies, in the same gap, has (+3/+2) at 0.09 eV; (+2/0) at 0.50 eV; (0/−1) at 0.69 eV.", "At a charge of 0, with two unpaired electrons and 79% of the atoms' spin on one Ni, it has 3 C at 2.08 to 2.28 Å and 6 Mg at 2.51 to 2.77 Å, where Mg had 4 C at 2.35 Å and 6 Mg at 2.71 Å (of which 1 C is now 3.12 Å away), and lies 0.6 Å off the site. At a charge of −1, with one unpaired electron and 89% of the atoms' spin on one Ni, it has 2 C at 1.95 Å and 6 Mg at 2.39 to 2.83 Å, where Mg had 4 C at 2.35 Å and 6 Mg at 2.71 Å (of which 2 C are now 3.33 Å away), and lies 1.1 Å off the site, and 2 Mg atoms have moved 0.9 to 1.2 Å towards the defect's site. At a charge of +2, it has 3 C at 1.76 to 2.23 Å and 5 Mg at 2.45 to 2.66 Å, where Mg had 4 C at 2.35 Å and 6 Mg at 2.71 Å (of which 1 Mg is now 3.00 Å away and 1 C is now 2.98 Å away), and lies 0.3 Å off the site, and one C atom has moved 3.1 Å off its site, and two C have formed a bond of 1.31 Å. At a charge of +3, with one unpaired electron and 85% of the atoms' spin on one Ni, it has 3 C at 1.76 to 2.20 Å and 5 Mg at 2.47 to 2.77 Å, where Mg had 4 C at 2.35 Å and 6 Mg at 2.71 Å (of which 1 Mg is now 3.07 Å away and 1 C is now 3.02 Å away), and lies 0.4 Å off the site, and one C atom has moved 3.1 Å off its site, and two C have formed a bond of 1.29 Å.", "At a charge of +3, HSE06 leaves a force of 1.6 eV/Å, net of any in the perfect cell, on an atom, so that state might gain up to some tenths of an eV by relaxing.", "Where Ni has a partly filled d or f shell, its levels are less sure, since its structures and spins come from semilocal functionals, and a hybrid too can misplace such a shell. That near the valence-band top, and at so high a charge, (+3/+2) may not lie in the gap at all, given the error of the correction for the cell's size."]}, "run_times": {"this_property": ["Our DFT code, r²SCAN single point (3 atoms, 6×6×6 k-mesh): 4 s on 4 vCPUs (AMD EPYC).", "Our DFT code, HSE06 single point with band energies, 2 runs (3 atoms, 7×7×7 k-mesh): 7 s (bands at 1 k-point) and 10 s (bands at 3 k-points) on 16 vCPUs (AMD EPYC).", "Our DFT code, r²SCAN single point with band energies (3 atoms, 432 k-points, bands at 4 k-points): 4 s on 4 vCPUs (AMD EPYC).", "Our DFT code, r²SCAN DFPT Γ-point phonons, permittivity and Born charges with their ground state (3 atoms, 7×7×7 k-mesh, further k-points of its own for the field's response): 9 s on 4 vCPUs (AMD EPYC).", "pydefect, finite-size charge corrections, 43 runs: 2 to 4 s each on 4 vCPUs, summing to 96 s.", "Its runs, timed or not, include those on the perfect crystal, and the semilocal search for the defect's structures."]}}